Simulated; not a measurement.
{"formula": "RbK2BiCl6", "space_group": "R3", "property": "orbital make-up of the electronic states", "method": {"name": "r²SCAN+rVV10, with Löwdin's projections of the states", "program": "our DFT code", "known_error": "In our tests on 61 crystals, our DFT code and VASP agreed within 0.05 eV on a centre and 1 point on a share nine times in ten, but another choice of orbitals often changes a share by 10 to 60% of itself, and typically moves a centre by 0.1 eV, or by 0.3 for an early metal's d and 0.7 for a metal's p."}, "notes": ["Our DFT code projects the states on free atoms' orbitals, made orthogonal by Löwdin's method, and our own script averages over energy, so counts and shares are approximate.", "A shell's centre is the mean energy of the middle 80% of its filled states, over all its element's atoms, and its marks are the means around their 10% and 90% points. Its count includes its share of the bonds, so a formally empty shell has one too.", "Energies are from the valence-band top, and states are counted down to −17 eV. A shell may have gaps between its marks, so its centre is a mean and needn't be a level. Weight in a distant band can pull a mark far out, and the centre too.", "The shares of the highest filled and the lowest empty state are means over any states that are degenerate with them. Those within 0.3 eV can differ, since a flatter band nearby can outweigh that state.", "The rest of the states lies in shells that aren't named, such as most elements' outer s, or in no orbital, as between the atoms. Most metals' empty p shells aren't projected on, so their neighbours' counts and shares take in part of that weight.", "These states are calculated without spin–orbit coupling, which would split Bi 6p and Rb 4p.", "The remaining notes are on the crystal's structure and ground state.", "Without spin–orbit coupling, the gap in r²SCAN+rVV10 of a compound of Pb, Bi or Po can be far wider than the real one, as it is in PbTe and Bi₂Te₃.", "With spin–orbit coupling a gap in r²SCAN+rVV10 is usually too narrow, so it needn't be nearer the real one than the gap without."], "caution": "The crystal's structure or ground state is in some doubt; see the notes after the results.", "values": {"filled_shells": {"Rb 4p": {"electrons_per_atom": 6.0, "centre_eV": -8.7, "lower_mark_eV": -8.9, "upper_mark_eV": -8.6}, "K 3p": {"electrons_per_atom": 6.0, "centre_eV": -11.45, "lower_mark_eV": -11.5, "upper_mark_eV": -11.4}, "Bi 6s": {"electrons_per_atom": 2.0, "centre_eV": -8.54, "lower_mark_eV": -12.5, "upper_mark_eV": -1.3}, "Bi 6p": {"electrons_per_atom": 1.8, "centre_eV": null, "lower_mark_eV": null, "upper_mark_eV": -2.8}, "Cl 3p": {"electrons_per_atom": 5.6, "centre_eV": -1.26, "lower_mark_eV": -2.6, "upper_mark_eV": -0.6}}, "shares_within_0.3_eV_of_the_valence_band_top_percent": {"Cl 3p": 84, "Bi 6s": 15, "the rest": 2}, "shares_within_0.3_eV_of_the_conduction_band_bottom_percent": {"Bi 6p": 61, "Cl 3p": 23, "the rest": 16}, "shares_of_the_highest_filled_state_percent": {"Cl 3p": 83, "Bi 6s": 15, "the rest": 2}, "shares_of_the_lowest_empty_state_percent": {"Bi 6p": 56, "Cl 3p": 20, "the rest": 24}}, "structure": {"cell": {"a": 7.753, "c": 19.614}, "sites": [["Rb", "3a", 0, 0, 0], ["K", "3a", 0, 0, 0.2089], ["K", "3a", 0, 0, 0.7227], ["Bi", "3a", 0, 0, 0.5128], ["Cl", "9b", -0.0026, 0.7286, 0.5998], ["Cl", "9b", 0.0486, 0.3436, 0.1085]], "relaxed_in": "r²SCAN+rVV10", "starting_structure": "a calculated one from the Alexandria database"}, "ground_state": {"method": "r²SCAN+rVV10", "program": "our DFT code", "energy_above_hull_meV_per_atom": 45, "magnetic_order": "none"}, "notes_on_the_results": {"notes": ["Part of Bi 6p lies far down, among the s bands, which pull its lower mark down to −13.7 eV, and can pull its centre too, which comes out at −4.17 eV, so neither is given as a value.", "The highest energy at which Rb 4p holds most of the states is −8.50 eV, and the next band begins 5.50 eV above that. The highest energy at which K 3p holds most of the states is −11.35 eV, and the next band begins 2.20 eV above that.", "The remaining notes are on the crystal's structure and ground state.", "Another structure of this formula, one built by analogy with a form of CsK₂BiCl₆, in space group C2/c, lies 40 meV per atom below the crystal."]}, "run_times": {"this_property": ["Our DFT code, r²SCAN+rVV10 single point with density of states (10 atoms, 4×4×4 k-mesh, 9×9×9 k-mesh for the density of states): 50 s on 16 vCPUs (AMD EPYC)."]}}